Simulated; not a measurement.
{"formula": "Li3NbO4", "space_group": "P2/c", "property": "refractive index and optical absorption", "method": {"name": "r²SCAN by independent particles, moved to HSE06's gap, without excitons, local fields, phonons or spin–orbit coupling", "program": "dft", "known_error": "In our tests on 54 crystals with direct gaps over 1.2 eV, it missed the refractive index measured below the gap by 3% on average, while Abbe numbers were about a quarter too high, and absorption near the edge was often only half the measured."}, "notes": ["The onsets share the error of HSE06's gap. In our tests on 35 oxides of early transition metals to which it gave over 4 eV, HSE06's gap was always wider than the measured one, mostly an edge of absorption, by 1.0 eV on average.", "Coordinates of k are in the reciprocal axes of the conventional cell.", "The remaining notes are on the crystal's structure and ground state.", "In a wide-gap oxide of Ti, V, Nb, Ta, Mo or W, the gap in r²SCAN is typically 0 to 15% below the measured edge of absorption, by our tests."], "structure": {"cell": {"a": 5.11, "b": 6.009, "c": 5.109, "beta": 108.78}, "sites": [["Li", "2e", 0, 0.0884, 0.25], ["Li", "2e", 0, 0.6283, 0.25], ["Li", "2f", 0.5, 0.8713, 0.25], ["Nb", "2f", 0.5, 0.3416, 0.25], ["O", "4g", 0.257, 0.136, 0.0172], ["O", "4g", 0.2749, 0.3901, 0.4976]], "relaxed_in": "r²SCAN", "starting_structure": "a calculated one from the Open Quantum Materials Database"}, "values": {"refractive_index_at_long_wavelengths": 1.98, "electronic_permittivity": 3.92, "refractive_index_at_589_nm": 2.02, "refractive_index_at_589_nm_by_polarisation": {"along a": 2.0, "along b": 2.0, "perpendicular to the ab plane": 2.06}, "birefringence_at_long_wavelengths": 0.058, "birefringence_at_589_nm": 0.063, "abbe_number": 34, "onset_of_direct_absorption_at_1_per_μm_eV": 5.71, "onset_above_band_gap_eV": 0.22, "onset_of_direct_absorption_at_10_per_μm_eV": 5.86, "direct_absorption_at_589_nm_per_μm": 0, "efficiency_of_an_ideal_solar_cell_0.5_μm_thick_by_direct_absorption_percent": 0.0}, "ground_state": {"method": "r²SCAN", "program": "dft", "energy_above_hull_meV_per_atom": 6, "magnetic_order": "none"}, "notes_on_the_results": {"notes": ["Every transition is moved up by 1.08 eV, which makes the least direct gap 5.55 eV, as in HSE06. The band gap in HSE06 is 5.48 eV, and without phonons nothing is absorbed between the two.", "The transition across r²SCAN's least direct gap, at a point near k = (0, 0.08, 0), is weak: its Kane energy 2|p|²/m is 0.02 eV, as a mean over polarisations. The first transition at that point whose mean Kane energy is 1 eV or more lies 0.91 eV higher.", "Some polarisation reaches 1 per μm at 5.65 eV, and at 5.74 eV all of them do, a spread of 0.09 eV. The first polarisation lies nearly perpendicular to the bc plane and the last nearly perpendicular to the ab plane, 76° apart.", "Up to 13 eV, the mean ε₂, smoothed, has peaks of 7.5 at 6.7 eV and 7.1 at 10.5 eV.", "The remaining notes are on the crystal's structure and ground state.", "The crystal lies 6 meV per atom above another structure of this formula, a measured one (COD 2009724) in space group I-43m."]}, "run_times": {"this_property": ["HSE06 single point with band energies (16 atoms, 45 k-points, bands at 12 k-points): 15 s on 16 vCPUs (AMD EPYC).", "r²SCAN single point with independent-particle optics, 2 runs (16 atoms, 120 k-points): 19 s (1 k-point for the optics, 35 empty bands) and 5.5 min (48 empty bands) on 4 vCPUs.", "Together these used 27 vCPU-minutes."]}}